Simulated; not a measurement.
{"formula": "Zr6CoBi2", "space_group": "P-62m", "property": "optical response and colour of a metal", "method": {"name": "r²SCAN", "program": "dft", "known_error": "In our tests on 21 metals, its reflectance near 633 nm missed the measured one by 4 percentage points in the median, but by 19 to 28 in copper, TiN and AuAl₂, and in an earlier test by 38 in VN."}, "notes": ["The spectrum is that of independent particles, without local fields or spin–orbit coupling. The free electrons' damping isn't calculated, but taken as 0.1 eV. The transitions between bands are smeared by 0.1 eV, and their lifetimes, which would smooth peaks and dips, are left out.", "A reflectance is a flat surface's at normal incidence, and the colour is that of its mirror reflection in daylight. They and ε are means over polarisations. The film is free-standing and has that mean ε, and the sunlight is AM1.5G. The sphere is far smaller than the wavelength, and a value for a range is a mean over photon energy. The dip is the lowest clear local minimum from 390 to 750 nm, and its place is only rough.", "The lowest plasmon is taken as the first energy at which ε₁ rises through zero with an ε₂ under 2, or under 5 if that zero is sharp. The strongest peak of energy loss can lie far higher. Over 8 eV ε₁ often grazes zero, so the plasmon can be many eV wide, and another zero could have counted. Its energy hasn't been tested against measurement."], "structure": {"cell": {"a": 7.912, "c": 3.661}, "sites": [["Zr", "3f", 0.3941, 0, 0], ["Zr", "3g", 0.7654, 0, 0.5], ["Co", "1a", 0, 0, 0], ["Bi", "2d", "1/3", "2/3", 0.5]], "relaxed_in": "r²SCAN", "starting_structure": "a calculated one from the Materials Project"}, "values": {"unscreened_plasma_energy_of_free_electrons_eV": 3.08, "least_unscreened_plasma_energy_over_polarisations_eV": 1.72, "polarisation_of_plasmon_and_onset": "along c", "lowest_plasmon_eV": 17.01, "interband_onset_eV": null, "reflectance_percent": {"450 nm": 44, "550 nm": 50, "633 nm": 53, "650 nm": 52}, "permittivity_at_633_nm": {"ε1": 3.0, "ε2": 21}, "dip_in_reflectance": {"wavelength_nm": 450, "reflectance_percent": 44}, "interband_ε2": {"0.5 eV": 49, "0.75 eV": 32, "1 eV": 29, "1.25 eV": 32, "1.5 eV": 27, "2 eV": 20, "3 eV": 16, "5 eV": 10}, "colour_CIELAB": {"L*": 76, "a*": 1, "b*": 5, "C*": 5}, "sunlight_absorbed_by_an_opaque_piece_percent": 46, "daylight_through_a_10_nm_film_percent": 25, "width_of_hyperbolic_range_eV": 0.0, "absorption_of_a_small_sphere_in_water_um2_per_um3": {"400 to 700 nm": 14, "700 to 1350 nm": 4.7}, "mean_interband_ε2_from_800_to_2500_nm": 33}, "ground_state": {"method": "r²SCAN", "program": "dft", "energy_above_hull_meV_per_atom": 0, "magnetic_order": "none"}, "notes_on_the_results": {"notes": ["The free electrons' plasma energy is 3.08 eV (1.7 across c and 4.7 along c). The plasmon is given for light polarised along c, where the crystal conducts best. That polarisation's ε₁ first rises through zero at 0.89 eV, but with an ε₂ of 22 that is too damped to count as a plasmon. The lowest zero that is sharp, or has little loss, is the plasmon at 17.01 eV.", "For light polarised along c, the ε₂ of the transitions between bands is already over 1 at 0.3 eV, the lowest energy that is looked at, so no onset is given. A clear window, in which it stays under 1 just above the plasmon, is looked for only where the plasmon lies under 5 eV.", "At 633 nm, by axis, ε is 6.4 + 21i across c and −3.9 + 21i along c. Depending on the polarisation, it reflects 50% across c and 58% along c, a contrast of 8 points.", "The absorption of a small sphere of it in water has no strong, clear peak between 0.5 and 5 eV, but rises to 50 μm² per μm³ by 5 eV. The sphere's plasmon needs ε₁ near −3.5 and a small ε₂.", "From 1.59 eV to 2.48 eV, ε₁ is negative for one polarisation and positive for another, and that is the widest of several such stretches. But to count as hyperbolic it has to be larger in size than ε₂ in both, and no such range is 0.05 eV wide. Within that stretch it comes nearest at 2.04 eV, where ε is 5.6 + 21i across c and −3.9 + 18i along c."]}, "run_times": {"this_property": ["r²SCAN single point with independent-particle optics (9 atoms, 432 k-points, 154 bands, k·p interpolation between the k-points): 2.9 min on 4 vCPUs (AMD EPYC)."]}}